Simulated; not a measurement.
{"formula": "ZrRhPt6", "space_group": "P4/mmm", "property": "magnetic ground state among collinear orders", "method": {"name": "r²SCAN", "program": "dft", "known_error": "On metals with no moment on V to Ni or in an f shell in our tests, it told rightly whether a magnet has a net moment or is an antiferromagnet in 4 of 7, gave moments to 7 of 18 that have no magnetic order, and made weak magnets' moments several times too large. Its competing phases and elements may have used any of our builds. Put on one zero, their energies agreed within 0.13 meV per atom in nine of ten, but about one magnetic run in fifty ended in another state."}, "notes": ["The moments are spins alone, and a site's is that within a sphere whose radius is about 0.4 of its atom's shortest bond.", "A label such as Pt1 counts that element's sites, in the structure's order.", "The values with spin–orbit coupling rest on a further run, with no atom moved and the spins started along c. All the others leave it out.", "The magnetic orders were compared without spin–orbit coupling, which is strong on Rh, and can change which is lowest.", "r²SCAN can give a metal moments that are too large, or that the real one lacks, and can choose the wrong order."], "caution": "Some of these results are doubtful; see the notes after them.", "values": {"magnetic_order": "ferromagnetic", "kind_of_order_is_decided_in_this_method": true, "net_moment_μB_per_formula_unit": 1.94, "magnetisation_T": 0.18, "site_moments_μB": {"Rh": 0.95, "Pt1": 0.17, "Pt2": 0.19}, "spin_polarisation_at_fermi_level_percent": -35, "with_spin_orbit": {"sizes_of_spin_moments_μB": {"Rh": 0.9, "Pt": 0.17}, "net_spin_moment_μB_per_formula_unit": 1.84}, "without_it_on_the_same_k_points": {"sizes_of_spin_moments_μB": {"Rh": 1.08, "Pt": 0.22}, "net_spin_moment_μB_per_formula_unit": 2.28}, "list_of_orders": [{"order": "parallel spins", "energy_meV_per_magnetic_atom": 0}, {"order": "spins opposed in all of the Rh–Rh pairs at 3.99 Å and none at 5.60 Å", "energy_meV_per_magnetic_atom": 16.6}, {"order": "spins opposed in all of the Rh–Rh pairs at 3.99 Å and all at 5.60 Å", "energy_meV_per_magnetic_atom": 19.9}, {"order": "spins opposed in none of the Rh–Rh pairs at 3.99 Å and all at 5.60 Å", "energy_meV_per_magnetic_atom": 21}]}, "structure": {"cell": {"a": 5.604, "c": 3.993}, "sites": [["Zr", "1a", 0, 0, 0], ["Rh", "1c", 0.5, 0.5, 0], ["Pt", "2f", 0, 0.5, 0], ["Pt", "4k", 0.2527, 0.2527, 0.5]], "relaxed_in": "r²SCAN", "starting_structure": "a calculated one from the Alexandria database"}, "ground_state": {"method": "r²SCAN", "program": "dft", "energy_above_hull_meV_per_atom": 58}, "notes_on_the_results": {"notes": ["By their coarse meshes of k-points, the list's energies can be several meV off.", "The polarisation is averaged over about 0.1 eV, and is negative since it favours the minority spin.", "This is the lowest state found from eight collinear starts. The list's distances and energies, per Rh, are from rougher runs with fewer k-points, on the structure relaxed from parallel spins. With the full k-points, and relaxed only where that promised a gain, the best other state lies 19.3 meV per Rh higher. The list leaves out further states, from +25 up."]}}